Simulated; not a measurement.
{"formula": "InS", "space_group": "Pnnm", "property": "electronic permittivity and Born charges", "method": {"name": "HSE06 perturbation theory, with the ions held, on the structure from r²SCAN", "program": "dft", "known_error": "In our tests of HSE06 on 19 crystals without moments, the electronic permittivity was typically 2% from the measured one, and at worst 35% too low."}, "notes": ["The indices and the reflectance, at normal incidence, hold well below the gap and above the vibrations, and the polarisability is by Clausius and Mossotti's relation. A single permittivity is a mean over directions, and the single index and the reflectance follow from the mean electronic permittivity. The principal indices are listed lowest first, and the birefringence is their spread.", "Tensors have x along a and y in the plane of a and b, and a Born tensor is that of the atom at its site's listed position, with a row for each direction of the field.", "The structure's stability wasn't tested in HSE06.", "The remaining notes are on the crystal's structure and ground state.", "The gap in r²SCAN is typically 20 to 30% too narrow, by our tests."], "caution": "The crystal's structure or ground state is in some doubt; see the notes after the results.", "structure": {"cell": {"a": 4.706, "b": 10.657, "c": 3.964}, "sites": [["In", "4g", 0.124, 0.1194, 0], ["S", "4g", 0.0419, 0.6552, 0]], "relaxed_in": "r²SCAN", "starting_structure": "a measured one from the Crystallography Open Database"}, "values": {"electronic_permittivity": 7.48, "refractive_index": 2.74, "principal_refractive_indices": [2.562, 2.639, 2.987], "birefringence": 0.425, "reflectance_below_the_gap": 0.216, "electronic_polarisability_Å3_per_formula_unit": 8.11, "electronic_permittivity_tensor": [[6.56, 0, 0], [0, 8.92, 0], [0, 0, 6.96]], "born_charges_e": [{"site": "In", "mean": 2.58, "tensor": [[2.29, -0.62, 0], [0.32, 2.71, 0], [0, 0, 2.74]]}, {"site": "S", "mean": -2.58, "tensor": [[-2.29, 0.69, 0], [0.62, -2.71, 0], [0, 0, -2.74]]}]}, "ground_state": {"method": "r²SCAN", "program": "dft", "energy_above_hull_meV_per_atom": 0, "magnetic_order": "none"}, "notes_on_the_results": {"notes": ["The field's k-mesh was a little too coarse. So the response is corrected by two thirds of the change that r²SCAN shows from that mesh to a converged one, since HSE06's electronic permittivity changed by about that share in our tests. Uncorrected, its mean is 7.43.", "The remaining notes are on the crystal's structure and ground state.", "Its volume ends 7% larger than in the measured structure from which it began, which is beyond the usual error."]}, "run_times": {"this_property": ["HSE06 single point (8 atoms, 24 k-points): 26 s on 16 vCPUs (AMD EPYC).", "HSE06 DFPT permittivity and Born charges with their ground state, 2 runs (8 atoms): 6.2 min (24 k-points) and 24 min (108 k-points) on 16 vCPUs (AMD EPYC).", "r²SCAN DFPT permittivity and Born charges with their ground state, 2 runs (8 atoms): 62 s (108 k-points) and 86 s (80 k-points, 320-point k-mesh for the field's response in a reduced basis) on 16 vCPUs.", "Together these used 8.7 vCPU-hours."]}}